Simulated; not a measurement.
{"formula": "SbS", "space_group": "P-3m1", "property": "relaxed structure and formation energy", "method": {"name": "r²SCAN+rVV10", "program": "dft", "known_error": "On layered crystals in our tests, it missed measured formation enthalpies by 0.08 eV per atom and volumes by 1.9% on average. Its competing phases and elements may have used any of our builds. Put on one zero, their energies agreed within 0.13 meV per atom in nine of ten, but about one magnetic run in fifty ended in another state."}, "notes": ["The values with spin–orbit coupling rest on a further run, with no atom moved. All the others leave it out.", "The hull is built from a list of measured and predicted phases of these elements, in the same method. Most of those were relaxed by a learned potential and then loosely by DFT, which in a few left the potential's cell as it was.", "A label such as Sb1 counts that element's sites, in the structure's order.", "The formation energy is relative to rhombohedral Sb and orthorhombic S₈."], "caution": "Some of these results are doubtful; see the notes after them.", "values": {"formation_energy_eV_per_atom": -0.186, "energy_above_hull_meV_per_atom": 79, "cohesive_energy_eV_per_atom": 3.12, "band_gap_eV": 0.0, "states_at_fermi_level_per_eV_per_atom": 0.04, "unenhanced_sommerfeld_coefficient_mJ_per_K2_per_mol_of_atoms": 0.1, "density_g_per_cm3": 4.95, "volume_Å3_per_atom": 25.78, "magnetic_order": "none", "formation_energy_with_spin_orbit_eV_per_atom": -0.178, "band_gap_with_spin_orbit_eV": 0.0, "states_at_fermi_level_with_spin_orbit_per_eV_per_atom": 0.05, "dimensions_of_bonding": 2, "is_polar": false, "nearest_neighbours_Å": {"Sb–S": 2.67, "Sb–Sb": 2.83}, "neighbours": {"Sb1": "6 S (3 at 2.67 and 3 at 2.90 Å) [SbS₆ octahedron, angles 86 to 96°]", "Sb2": "6 S (3 at 2.69 and 3 at 2.88 Å) [SbS₆ octahedron, angles 87 to 95°]", "Sb3": "3 Sb at 2.83 Å [trigonal pyramid]", "S1": "3 Sb at 2.69 Å", "S2": "3 Sb at 2.67 Å", "S3": "6 Sb (3 at 2.88 and 3 at 2.90 Å)"}, "lowest_mixture_of_other_formulas": [{"formula": "Sb2S3", "space_group": "Pnma", "share_of_atoms": 0.833, "formation_energy_eV_per_atom": -0.319, "structure_is_from": "the Materials Project"}, {"formula": "Sb", "share_of_atoms": 0.167}], "energy_above_that_mixture_meV_per_atom": 79}, "structure": {"cell": {"a": 3.955, "c": 22.839}, "sites": [["Sb", "2c", 0, 0, 0.1216], ["Sb", "2d", "1/3", "2/3", 0.2769], ["Sb", "2d", "1/3", "2/3", 0.5365], ["S", "2c", 0, 0, 0.3389], ["S", "2d", "1/3", "2/3", 0.0609], ["S", "2d", "1/3", "2/3", 0.8001]], "relaxed_in": "r²SCAN+rVV10", "before_relaxation": {"source": "a calculated one from the Alexandria database", "space_group": "P-3m1", "cell": {"a": 3.968, "c": 25.5}, "sites": [["Sb", "2c", 0, 0, 0.1316], ["Sb", "2d", "1/3", "2/3", 0.2725], ["Sb", "2d", "1/3", "2/3", 0.5338], ["S", "2c", 0, 0, 0.3283], ["S", "2d", "1/3", "2/3", 0.0765], ["S", "2d", "1/3", "2/3", 0.7975]]}}, "notes_on_the_results": {"notes": ["DFT reaches this structure both by itself and after a learned potential has taken the relaxation's first steps. No distortion of lower symmetry was looked for, except any that an order of spins or orbitals brings, so the crystal may be unstable against one.", "The states at the Fermi level are averaged over about 0.1 eV. Its bands overlap so little that this average may be what gives it most of them, so they and the Sommerfeld coefficient are only rough.", "Through their 6 S, Sb1 and Sb2 each share edges with 9 Sb, and corners with 3 Sb (Sb–S–Sb 180°).", "The strongest bonds, judged by their lengths, form layers, and the shortest contact between those is S–S at 3.60 Å.", "Another structure of this formula, one built by analogy with a form of AsS, in space group C2/c, made of separate Sb₄S₄ molecules, lies 52 meV per atom below the crystal. That structure has a formation energy of −0.239 eV per atom and 29.3 Å³ per atom, and is listed with 16 atoms in its primitive cell. On its own mesh of k-points, that structure's gap is 1.1 eV in r²SCAN+rVV10.", "No moments survive from a start with parallel spins.", "It has no gap, as the valence and conduction bands overlap, by at least 0.10 eV.", "With spin–orbit coupling it has no gap, as the valence and conduction bands touch. Without it there is none, as they overlap by at least 0.10 eV.", "Its bands, in r²SCAN+rVV10, touch or overlap only slightly, and that functional can close a real gap."]}, "run_times": {"relaxation_and_ground_state": ["The learned potential PET-MAD, first guess at the structure, which DFT may not use (12 atoms): 10 s on 4 vCPUs (Intel Xeon).", "r²SCAN+rVV10 single point, 4 runs (12 atoms): from 6 s (144 k-points, light settings) to 19 s (36 k-points, spin-polarised) on 4 vCPUs, summing to 45 s.", "r²SCAN+rVV10 relaxation, 4 runs (12 atoms): from 11 s (98 k-points, 2 steps) to 35 s (144 k-points, 9 steps) on 4 vCPUs, summing to 83 s.", "r²SCAN+rVV10 single point with band energies, 2 runs (12 atoms, 200 k-points): 3 s (bands at 121 k-points) and 3 s (bands at 309 k-points) on one H100 GPU.", "r²SCAN+rVV10 single point with band energies, 2 runs (12 atoms, 200 k-points): 10 s (bands at 30 k-points) and 18 s (bands at 38 k-points) on 4 vCPUs (Intel Xeon).", "r²SCAN+rVV10 single point with density of states (12 atoms, 144 k-points, 1,152-point k-mesh for the density of states): 4 s on one H100 GPU.", "r²SCAN+rVV10+SOC single point with density of states (12 atoms, 144 k-points, 1,152-point k-mesh for the density of states): 1.7 min on 16 vCPUs (AMD EPYC).", "r²SCAN+rVV10+SOC single point with band energies, 2 runs (12 atoms, 144 k-points): 4 s (bands at 10 k-points) and 8 s (with a search for the band edges over many further k-points) on one H100 GPU.", "Together these used 38 vCPU-minutes and 22 s of an H100."]}}